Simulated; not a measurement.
{"formula": "C10H18O4", "space_group": "P-1", "property": "electric field gradients and quadrupole couplings", "method": {"name": "r²SCAN+rVV10", "program": "dft", "known_error": "In our tests on 74 crystals, 83 quadrupole couplings of various elements lay typically 10% from the measured ones, and within 25% four times in five, though small ones can be far off."}, "notes": ["The gradients are for atoms at rest. Vzz is the tensor's principal value of largest size. A coupling is the size of eQVzz/h, for the isotope's tabulated quadrupole moment Q (Stone, IAEA, INDC(NDS)-0833, 2021). A site's number counts its element's sites in the structure's order.", "Our tests had no ²H. Where water or a CH₃, NH₃ or NH₄ group turns, a measured coupling is an average, and can be far smaller.", "The remaining notes are on the crystal's structure and ground state.", "In a crystal of molecules, the gap in r²SCAN+rVV10 was typically 35 to 45% narrower than by G₀W₀ in our tests."], "caution": "Some of these results are doubtful; see the notes after them.", "structure": {"cell": {"a": 4.265, "b": 4.506, "c": 13.948, "alpha": 80.44, "beta": 81.41, "gamma": 79.17}, "sites": [["C", "2i", 0.0365, 0.3544, 0.1731], ["C", "2i", 0.0591, 0.8783, 0.7402], ["C", "2i", 0.1038, 0.6014, 0.5158], ["C", "2i", 0.233, 0.2019, 0.0887], ["C", "2i", 0.2635, 0.744, 0.6549], ["H", "2i", 0.1027, 0.0443, 0.0655], ["H", "2i", 0.1535, 0.9726, 0.2862], ["H", "2i", 0.1815, 0.5004, 0.8518], ["H", "2i", 0.1733, 0.5066, 0.1965], ["H", "2i", 0.1989, 0.0279, 0.7638], ["H", "2i", 0.2895, 0.3685, 0.0251], ["H", "2i", 0.3463, 0.9193, 0.5986], ["H", "2i", 0.4604, 0.0693, 0.1103], ["H", "2i", 0.4724, 0.5804, 0.6772], ["O", "2i", 0.0755, 0.5722, 0.6123], ["O", "2i", 0.2649, 0.7603, 0.4582]], "relaxed_in": "r²SCAN+rVV10", "starting_structure": "a measured one from the Crystallography Open Database"}, "values": {"sites": {"C1": {"Vzz_1e21_V_per_m2": -0.43, "asymmetry": 0.5}, "C2": {"Vzz_1e21_V_per_m2": -0.56, "asymmetry": 0.68}, "C3": {"Vzz_1e21_V_per_m2": 3.12, "asymmetry": 0.86}, "C4": {"Vzz_1e21_V_per_m2": 0.37, "asymmetry": 0.22}, "C5": {"Vzz_1e21_V_per_m2": 5.41, "asymmetry": 0.19}, "H1": {"Vzz_1e21_V_per_m2": 2.8, "asymmetry": 0.02, "isotope": "2H", "quadrupole_coupling_size_MHz": 0.193, "highest_NQR_line_MHz": 0.146}, "H2": {"Vzz_1e21_V_per_m2": 2.7, "asymmetry": 0.02, "isotope": "2H", "quadrupole_coupling_size_MHz": 0.187, "highest_NQR_line_MHz": 0.141}, "H3": {"Vzz_1e21_V_per_m2": 2.71, "asymmetry": 0.02, "isotope": "2H", "quadrupole_coupling_size_MHz": 0.188, "highest_NQR_line_MHz": 0.142}, "H4": {"Vzz_1e21_V_per_m2": 2.75, "asymmetry": 0.01, "isotope": "2H", "quadrupole_coupling_size_MHz": 0.19, "highest_NQR_line_MHz": 0.143}, "H5": {"Vzz_1e21_V_per_m2": 2.73, "asymmetry": 0.03, "isotope": "2H", "quadrupole_coupling_size_MHz": 0.189, "highest_NQR_line_MHz": 0.143}, "H6": {"Vzz_1e21_V_per_m2": 2.83, "asymmetry": 0.02, "isotope": "2H", "quadrupole_coupling_size_MHz": 0.195, "highest_NQR_line_MHz": 0.147}, "H7": {"Vzz_1e21_V_per_m2": 2.66, "asymmetry": 0.07, "isotope": "2H", "quadrupole_coupling_size_MHz": 0.184, "highest_NQR_line_MHz": 0.141}, "H8": {"Vzz_1e21_V_per_m2": 2.8, "asymmetry": 0.02, "isotope": "2H", "quadrupole_coupling_size_MHz": 0.194, "highest_NQR_line_MHz": 0.146}, "H9": {"Vzz_1e21_V_per_m2": 2.67, "asymmetry": 0.08, "isotope": "2H", "quadrupole_coupling_size_MHz": 0.185, "highest_NQR_line_MHz": 0.142}, "O1": {"Vzz_1e21_V_per_m2": 14.9, "asymmetry": 0.22, "Vzz_axis": "at 31° to its shortest bond (to C)", "isotope": "17O", "quadrupole_coupling_size_MHz": 9.2, "highest_NQR_line_MHz": 2.73}, "O2": {"Vzz_1e21_V_per_m2": -15.0, "asymmetry": 0.03, "Vzz_axis": "at 89° to its shortest bond (to C)", "isotope": "17O", "quadrupole_coupling_size_MHz": 9.26, "highest_NQR_line_MHz": 2.78}}}, "ground_state": {"method": "r²SCAN+rVV10", "program": "dft", "energy_above_hull_meV_per_atom": 134, "magnetic_order": "none"}, "notes_on_the_results": {"notes": ["By Löwdin's projections, O1's p orbital along the axis of Vzz holds 1.28 electrons, and the two across it 1.69 each on average; O2's p orbital along the axis of Vzz holds 1.81 electrons, and the two across it 1.47 each on average. These counts move charge from anions to cations, so they compare only between sites with like neighbours, and to about 0.03 electron. In our tests such counts followed large changes of a gradient, but not always those of about 10%.", "Where the asymmetry is near 1, Vzz's sign and axis say little.", "The remaining notes are on the crystal's structure and ground state.", "Its volume ends 5% smaller than in the measured structure from which it began. The calculation leaves out thermal and zero-point expansion."]}, "run_times": {"this_property": ["r²SCAN+rVV10 single point with electric field gradients (32 atoms, 160 k-points): 14 s on 16 vCPUs (Intel Xeon).", "r²SCAN+rVV10 single point (32 atoms, 160 k-points): 10 s on 16 vCPUs (AMD EPYC).", "Together these used 6.4 vCPU-minutes."]}}